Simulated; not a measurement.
{"formula": "PuRhH4", "space_group": "Cmcm", "property": "relaxed structure and formation energy", "method": {"name": "r²SCAN", "program": "dft", "known_error": "On compounds of Pa to Cm in our tests, with or without rVV10, it missed over 50 measured formation enthalpies by 0.07 to 0.08 eV per atom and 147 volumes by 2.2% on average."}, "notes": ["A learned potential took the relaxation's first steps, and DFT finished it. No distortion of lower symmetry was looked for, except any that an order of spins or orbitals brings, so the crystal may be unstable against one.", "The values with spin–orbit coupling rest on a further run, with no atom moved and the spins started along c. All the others leave it out. With Pa to Cm we haven't tested the coupling's effect on the formation energy against measurement, and it can differ much between functionals and between programs.", "The hull is built from a list of measured and predicted phases of these elements, in the same method. Most of those were relaxed by a learned potential and then loosely by DFT, which in a few left the potential's cell as it was.", "In our tests the cohesive energies of 22 transition metals missed by 0.4 eV per atom on average, and a compound carries its elements' errors in proportion.", "In our tests the cohesive energies of Th to Cm missed by up to 1 eV per atom.", "The density takes Pu's mass number as 244.", "The states at the Fermi level are averaged over about 0.1 eV.", "The formation energy leaves out zero-point energy, which matters with so much hydrogen.", "A label such as H1 counts that element's sites, in the structure's order.", "Our list of phases has no other structure of this formula, so none was compared.", "A partly filled 5f shell has several states in r²SCAN, and a calculation can end in one that is up to 0.1 eV per atom above the lowest, with another gap and another ranking of the magnetic orders. In our tests, r²SCAN's volumes for metals with moments on plutonium ran from 6% too small to 10% too large.", "The moments on plutonium are the spins alone, without the orbital moment, which opposes the spin and is usually as large or larger. The real moments on plutonium, and their order, may be quite different, and in many such metals they vanish. With five 5f electrons plutonium's real moment is about 1 μB at most, and with six it is zero, so a larger spin here doesn't mean a larger real moment.", "Plutonium has no stable isotope, so this crystal is radioactive.", "DFT can miss strong correlation in the 5f bands of plutonium, so the real states at the Fermi level may be quite different.", "r²SCAN can give a metal moments that are too large, or that the real one lacks, and can choose the wrong order."], "values": {"formation_energy_eV_per_atom": -0.476, "energy_above_hull_meV_per_atom": 0, "cohesive_energy_eV_per_atom": 3.48, "band_gap_eV": 0.0, "states_at_fermi_level_per_eV_per_atom": 0.48, "unenhanced_sommerfeld_coefficient_mJ_per_K2_per_mol_of_atoms": 1.12, "density_g_per_cm3": 10.06, "volume_Å3_per_atom": 9.66, "magnetic_order": "ferromagnetic", "kind_of_order_is_decided_in_this_method": true, "net_moment_μB_per_formula_unit": 5.48, "formation_energy_with_spin_orbit_eV_per_atom": -0.46, "band_gap_with_spin_orbit_eV": 0.0, "states_at_fermi_level_with_spin_orbit_per_eV_per_atom": 0.33, "dimensions_of_bonding": 3, "is_polar": false, "nearest_neighbours_Å": {"Rh–H": 1.72, "Pu–H": 2.38}, "neighbours": {"Pu": "13 H at 2.38 to 2.80 Å and 5 Rh (4 at 3.16 and 1 at 3.27 Å)", "Rh": "6 H (2 at 1.72, 2 at 1.74 and 2 at 1.90 Å) and 5 Pu (4 at 3.16 and 1 at 3.27 Å) [RhH₆ octahedron, uneven bonds, angles 87 to 96°]", "H1": "2 Rh at 1.74 Å (180° apart) and 4 Pu at 2.80 Å", "H2": "2 Rh at 1.90 Å (174° apart) and 3 Pu (2 at 2.54 and 1 at 2.76 Å)", "H3": "1 Rh at 1.72 Å and 3 Pu (2 at 2.38 and 1 at 2.47 Å)"}, "shortest_distances_of_other_pairs_Å": {"Rh–Rh": 3.49, "Pu–Pu": 3.8}, "lowest_mixture_of_other_formulas": [{"formula": "PuRhH5", "space_group": "Immm", "share_of_atoms": 0.681, "formation_energy_eV_per_atom": -0.439, "structure_is_from": "Alexandria"}, {"formula": "Pu2RhH6", "space_group": "I4/mmm", "share_of_atoms": 0.25, "formation_energy_eV_per_atom": -0.559, "structure_is_by_analogy": true}, {"formula": "PuRh3H", "space_group": "Pm-3m", "share_of_atoms": 0.069, "formation_energy_eV_per_atom": -0.476, "structure_is_from": "OQMD"}], "energy_above_that_mixture_meV_per_atom": -4}, "structure": {"cell": {"a": 3.804, "b": 12.237, "c": 4.981}, "sites": [["Pu", "4c", 0, 0.3668, 0.25], ["Rh", "4c", 0, 0.0998, 0.25], ["H", "4a", 0, 0, 0], ["H", "4c", 0, 0.5923, 0.25], ["H", "8f", 0, 0.1941, 0.5055]], "relaxed_in": "r²SCAN", "before_relaxation": {"source": "a calculated one from the Alexandria database", "space_group": "Cmcm", "cell": {"a": 3.792, "b": 12.068, "c": 4.969}, "sites": [["Pu", "4c", 0, 0.3657, 0.25], ["Rh", "4c", 0, 0.1004, 0.25], ["H", "4a", 0, 0, 0], ["H", "4c", 0, 0.5944, 0.25], ["H", "8f", 0, 0.1973, 0.5067]]}}, "notes_on_the_results": {"notes": ["Through its 13 H, Pu shares faces with 4 Pu and 6 Rh, edges with 4 Pu and 1 Rh, and corners with 6 Pu. Through its 6 H, Rh shares faces with 6 Pu, an edge with 1 Pu, and corners with 4 Rh (Rh–H–Rh 174 to 180°).", "The formation energy is relative to distorted δ-Pu (not its usual form, antiferromagnetic in r²SCAN, unlike the real metal), fcc Rh and H₂ molecules.", "The relaxed crystal is itself among the listed phases, one from Alexandria."]}, "run_times": {"relaxation_and_ground_state": ["The learned potential PET-OMat, first guess at the structure, which DFT may not use (12 atoms): 7 s on 4 vCPUs (AMD EPYC).", "r²SCAN single point, 5 runs (12 atoms, spin-polarised): from 41 s (72 k-points) to 2.1 min (270 k-points, light settings) on 4 vCPUs (Intel Xeon), summing to 7.0 min.", "r²SCAN single point, 11 runs (spin-polarised): from 15 s (24 atoms, 210 k-points, light settings) to 61 s (24 atoms, 192 k-points, light settings) on 16 vCPUs, summing to 6.8 min.", "r²SCAN relaxation, 5 runs (spin-polarised): from 74 s (24 atoms, 378 k-points, 8 steps) to 4.9 min (12 atoms, 756 k-points, 9 steps) on 16 vCPUs, summing to 15 min.", "r²SCAN single point with band energies (12 atoms, 756 k-points, bands at 302 k-points, spin-polarised): 31 s on 16 vCPUs (AMD EPYC).", "r²SCAN single point with density of states (12 atoms, 162 k-points, 1,296-point k-mesh for the density of states, spin-polarised): 36 s on 16 vCPUs (Intel Xeon).", "r²SCAN+SOC single point with density of states (12 atoms, 162 k-points, 1,296-point k-mesh for the density of states): 4.0 min on 16 vCPUs (Intel Xeon).", "Together these used 7.7 vCPU-hours."]}}